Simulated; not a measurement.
{"series": "The ions of Fe(CO)3X2, in the gas", "what_changes": "the ligand X", "about": "These values are gathered from the members' own records, and the series may have further members that aren't given here. A pair of members is compared in the methods that have both. The methods disagree on it if two put it in opposite orders, each by more than any stated margin, and it's otherwise too close to tell if one is within that margin. Signs are counted likewise. A percentage is null where the mean size is within the margin. Agreement between methods doesn't show that they're right.", "quantities": [{"quantity": "the vertical ionisation energy, in eV", "methods_and_checks": ["Single points in PySCF, in a triple-zeta basis with diffuse functions (quadruple zeta for CCSD(T)), on ωB97X-D3(BJ) structures, with a shared spin–orbit shift and, unless the value is vertical, zero-point energy. A member may never have been made. The check that follows covers only the members that are marked as within it. On 24 measured vertical ionisation energies of transition metals' compounds (d⁰ and d¹⁰ halides and oxides, metallocenes and two carbonyls), ωB97M-V is off by a mean of 0.22 eV (2.3%), which passes the limit of 5% that was set beforehand, as do its trends."], "members": [{"member": "FeF2(CO)3 (X = F)", "ωB97M-V": 9.14, "PBE0-D3(BJ)": 8.97, "r²SCAN-D4": 8.81, "B2GP-PLYP-D3(BJ)": 9.0}, {"member": "FeCl2(CO)3 (X = Cl)", "note": "The methods disagree on the spin of FeCl2(CO)3: the triplet is lower in r²SCAN-D4, by up to 0.37 eV. The relaxed FeCl2(CO)3 is taken as the quintet in every method. The methods disagree on the spin of FeCl2(CO)3: the singlet is lower in r²SCAN-D4, by up to 0.57 eV. The relaxed FeCl2(CO)3 is taken as the quintet in every method.", "ωB97M-V": 9.21, "PBE0-D3(BJ)": 8.94, "r²SCAN-D4": 8.71, "B2GP-PLYP-D3(BJ)": 9.03}, {"member": "FeI2(CO)3 (X = I)", "note": "The methods disagree on the spin of FeI2(CO)3: the singlet is lower in r²SCAN-D4 and B2GP-PLYP-D3(BJ), by up to 0.29 eV. The relaxed FeI2(CO)3 is taken as the triplet in every method. In the reference determinant of B2GP-PLYP-D3(BJ), FeI2(CO)3⁺ at the neutral's structure is a mixture of spins (⟨S²⟩ is 4.09, against 3.75 for a pure quartet), which makes B2GP-PLYP-D3(BJ) less sure. Its own record has more doubts.", "ωB97M-V": 8.57, "PBE0-D3(BJ)": 8.21, "r²SCAN-D4": 8.01, "B2GP-PLYP-D3(BJ)": 8.44}], "agreement": {"margin": 0.05, "all methods": {"on_each_member's_sign": {"agree": 3, "disagree": 0}, "on_each_pair's_order": {"agree": 2, "disagree": 1}}, "PBE0-D3(BJ) against ωB97M-V": {"on_each_member's_sign": {"agree": 3, "disagree": 0}, "on_each_pair's_order": {"agree": 2, "disagree": 0, "too_close_to_tell": 1}, "mean_difference": -0.267, "mean_absolute_difference_as_percent_of_the_mean_size": 3.0, "mean_absolute_difference_in_changes_between_members_as_percent_of_their_mean_size": 29.7}, "r²SCAN-D4 against ωB97M-V": {"on_each_member's_sign": {"agree": 3, "disagree": 0}, "on_each_pair's_order": {"agree": 2, "disagree": 1}, "mean_difference": -0.463, "mean_absolute_difference_as_percent_of_the_mean_size": 5.2, "mean_absolute_difference_in_changes_between_members_as_percent_of_their_mean_size": 35.9}, "B2GP-PLYP-D3(BJ) against ωB97M-V": {"on_each_member's_sign": {"agree": 3, "disagree": 0}, "on_each_pair's_order": {"agree": 2, "disagree": 0, "too_close_to_tell": 1}, "mean_difference": -0.15, "mean_absolute_difference_as_percent_of_the_mean_size": 1.7, "mean_absolute_difference_in_changes_between_members_as_percent_of_their_mean_size": 7.8}}}, {"quantity": "the adiabatic ionisation energy, in eV", "methods_and_checks": ["Single points in PySCF, in a triple-zeta basis with diffuse functions (quadruple zeta for CCSD(T)), on ωB97X-D3(BJ) structures, with a shared spin–orbit shift and, unless the value is vertical, zero-point energy. A member may never have been made. Each ion has the lowest form that any start reached. Other isomers weren't searched for, and may lie lower. The check that follows covers only the members that are marked as within it. On 23 measured adiabatic ionisation energies of transition metals' compounds (small oxides, carbonyls, Cp compounds and three monofluorides), ωB97M-V is off by a mean of 0.22 eV (2.9%), which passes the limit of 5% that was set beforehand, as do its trends."], "members": [{"member": "FeF2(CO)3 (X = F)", "note": "The methods disagree on the spin of FeF2(CO)3⁺: the quartet is lower in PBE0-D3(BJ) and r²SCAN-D4, by up to 0.33 eV. The relaxed FeF2(CO)3⁺ is taken as the sextet in every method.", "ωB97M-V": 8.86, "PBE0-D3(BJ)": 8.69, "r²SCAN-D4": 8.55, "B2GP-PLYP-D3(BJ)": 8.76}, {"member": "FeCl2(CO)3 (X = Cl)", "note": "The methods disagree on the spin of FeCl2(CO)3: the triplet is lower in r²SCAN-D4, by up to 0.37 eV. The relaxed FeCl2(CO)3 is taken as the quintet in every method. The methods disagree on the spin of FeCl2(CO)3: the singlet is lower in r²SCAN-D4, by up to 0.57 eV. The relaxed FeCl2(CO)3 is taken as the quintet in every method. Its own record has more doubts.", "ωB97M-V": 8.87, "PBE0-D3(BJ)": 8.64, "r²SCAN-D4": 8.41, "B2GP-PLYP-D3(BJ)": 8.71}, {"member": "FeI2(CO)3 (X = I)", "note": "FeI2(CO)3⁺ has 1 new I–I contact at a bonding distance (3.04 Å). So this value isn't comparable with an intact ion's. The methods disagree on the spin of FeI2(CO)3: the singlet is lower in r²SCAN-D4 and B2GP-PLYP-D3(BJ), by up to 0.29 eV. The relaxed FeI2(CO)3 is taken as the triplet in every method. The methods disagree on the spin of FeI2(CO)3⁺: the quartet is lower in ωB97M-V, by up to 0.06 eV. The relaxed FeI2(CO)3⁺ is taken as the doublet in every method. Its own record has more doubts.", "ωB97M-V": 8.64, "PBE0-D3(BJ)": 8.62, "r²SCAN-D4": 8.69, "B2GP-PLYP-D3(BJ)": 8.65}], "agreement": {"margin": 0.05, "all methods": {"on_each_member's_sign": {"agree": 3, "disagree": 0}, "on_each_pair's_order": {"agree": 0, "disagree": 2, "too_close_to_tell": 1}}, "PBE0-D3(BJ) against ωB97M-V": {"on_each_member's_sign": {"agree": 3, "disagree": 0}, "on_each_pair's_order": {"agree": 1, "disagree": 0, "too_close_to_tell": 2}, "mean_difference": -0.14, "mean_absolute_difference_as_percent_of_the_mean_size": 1.6, "mean_absolute_difference_in_changes_between_members_as_percent_of_their_mean_size": 91.3}, "r²SCAN-D4 against ωB97M-V": {"on_each_member's_sign": {"agree": 3, "disagree": 0}, "on_each_pair's_order": {"agree": 0, "disagree": 2, "too_close_to_tell": 1}, "mean_difference": -0.24, "mean_absolute_difference_as_percent_of_the_mean_size": 3.1, "mean_absolute_difference_in_changes_between_members_as_percent_of_their_mean_size": 221.7}, "B2GP-PLYP-D3(BJ) against ωB97M-V": {"on_each_member's_sign": {"agree": 3, "disagree": 0}, "on_each_pair's_order": {"agree": 2, "disagree": 0, "too_close_to_tell": 1}, "mean_difference": -0.0833, "mean_absolute_difference_as_percent_of_the_mean_size": 1.0, "mean_absolute_difference_in_changes_between_members_as_percent_of_their_mean_size": 73.9}}}, {"quantity": "the adiabatic electron affinity, in eV", "methods_and_checks": ["Single points in PySCF, in a triple-zeta basis with diffuse functions (quadruple zeta for CCSD(T)), on ωB97X-D3(BJ) structures, with a shared spin–orbit shift and, unless the value is vertical, zero-point energy. A member may never have been made. Each ion has the lowest form that any start reached. Other isomers weren't searched for, and may lie lower. The check that follows covers only the members that are marked as within it. On 36 measured adiabatic electron affinities of transition metals' compounds (mostly oxides and carbonyls, with only two halides), ωB97M-V is off by a mean of 0.20 eV (9.8%), which passes the limit of 12% that was set beforehand, as do its trends."], "members": [{"member": "FeF2(CO)3 (X = F)", "note": "ωB97M-V lies 0.52 eV outside the other functionals' range for this value, so the main value is unsure. In smaller compounds of transition metals where it did so, CCSD(T) usually lay towards the others. In r²SCAN-D4 the adiabatic affinity is above the vertical detachment energy, by up to 0.13 eV in electronic energy, which a method's own lowest structures and states couldn't give. These are single points on ωB97X-D3(BJ)'s, so at least one of the two values is poor there. Its own record has more doubts.", "ωB97M-V": 1.55, "PBE0-D3(BJ)": 2.07, "r²SCAN-D4": 3.27, "B2GP-PLYP-D3(BJ)": 2.13}, {"member": "FeCl2(CO)3 (X = Cl)", "note": "The methods disagree on the spin of FeCl2(CO)3: the triplet is lower in r²SCAN-D4, by up to 0.37 eV. The relaxed FeCl2(CO)3 is taken as the quintet in every method. The methods disagree on the spin of FeCl2(CO)3: the singlet is lower in r²SCAN-D4, by up to 0.57 eV. The relaxed FeCl2(CO)3 is taken as the quintet in every method. Its own record has more doubts.", "ωB97M-V": 2.4, "PBE0-D3(BJ)": 2.84, "B2GP-PLYP-D3(BJ)": 2.76}, {"member": "FeI2(CO)3 (X = I)", "note": "The methods disagree on the spin of FeI2(CO)3: the singlet is lower in r²SCAN-D4 and B2GP-PLYP-D3(BJ), by up to 0.29 eV. The relaxed FeI2(CO)3 is taken as the triplet in every method. In r²SCAN-D4 the adiabatic affinity is above the vertical detachment energy, by up to 0.20 eV in electronic energy, which a method's own lowest structures and states couldn't give. These are single points on ωB97X-D3(BJ)'s, so at least one of the two values is poor there. Its own record has more doubts.", "ωB97M-V": 3.16, "PBE0-D3(BJ)": 3.32, "r²SCAN-D4": 3.73, "B2GP-PLYP-D3(BJ)": 4.15}]}, {"quantity": "the peak of the total cross section for ionisation by electrons, in Å²", "methods_and_checks": ["The binary-encounter-Bethe (BEB) model, on PySCF's Hartree–Fock orbitals with its threshold moved to DFT's ionisation energy, or on G₀W₀'s levels from ωB97X-D3(BJ). Both have core potentials beyond Ne. On 1 measured peak cross section of a transition metal's compound, BEB on Hartree–Fock's levels is off by 0.30 Å² (2.0%), but that is too few to judge."], "members": [{"member": "FeF2(CO)3 (X = F)", "BEB on Hartree–Fock's levels": 12.1, "BEB on G₀W₀'s levels": 14.8}, {"member": "FeCl2(CO)3 (X = Cl)", "note": "The methods disagree on the spin of FeCl2(CO)3: the triplet is lower in r²SCAN-D4, by up to 0.37 eV. The relaxed FeCl2(CO)3 is taken as the quintet in every method. The methods disagree on the spin of FeCl2(CO)3: the singlet is lower in r²SCAN-D4, by up to 0.57 eV. The relaxed FeCl2(CO)3 is taken as the quintet in every method.", "BEB on Hartree–Fock's levels": 16.4, "BEB on G₀W₀'s levels": 18.9}, {"member": "FeI2(CO)3 (X = I)", "note": "The methods disagree on the spin of FeI2(CO)3: the singlet is lower in r²SCAN-D4 and B2GP-PLYP-D3(BJ), by up to 0.29 eV. The relaxed FeI2(CO)3 is taken as the triplet in every method. The quintet of FeI2(CO)3 lies too close to its triplet to be sure of its spin.", "BEB on Hartree–Fock's levels": 19.8, "BEB on G₀W₀'s levels": 22.6}], "agreement": {"BEB on G₀W₀'s levels against BEB on Hartree–Fock's levels": {"on_each_member's_sign": {"agree": 3, "disagree": 0}, "on_each_pair's_order": {"agree": 3, "disagree": 0}, "mean_difference": 2.67, "mean_absolute_difference_as_percent_of_the_mean_size": 16.6, "mean_absolute_difference_in_changes_between_members_as_percent_of_their_mean_size": 3.9}}}, {"quantity": "the mean static electronic polarisability, in Å³", "methods_and_checks": ["ωB97M-V without its VV10 term, in PySCF, with all electrons in x2c-TZVPPall and diffuse functions. The polarisability is the electronic part alone, from the dipole in small static fields. The check that follows covers only the members that are marked as within it. On 16 measured polarisabilities (of hydrides, halides, three metallocenes and OsO4), ωB97M-V is off by a mean of 0.31 Å³ (3.6%), which passes the limit of 6% that was set beforehand, as do its trends."], "members": [{"member": "FeF2(CO)3 (X = F)", "ωB97M-V": 9.94}, {"member": "FeCl2(CO)3 (X = Cl)", "note": "The methods disagree on the spin of FeCl2(CO)3: the triplet is lower in r²SCAN-D4, by up to 0.37 eV. The relaxed FeCl2(CO)3 is taken as the quintet in every method. The methods disagree on the spin of FeCl2(CO)3: the singlet is lower in r²SCAN-D4, by up to 0.57 eV. The relaxed FeCl2(CO)3 is taken as the quintet in every method.", "ωB97M-V": 14.6}, {"member": "FeI2(CO)3 (X = I)", "note": "The methods disagree on the spin of FeI2(CO)3: the singlet is lower in r²SCAN-D4 and B2GP-PLYP-D3(BJ), by up to 0.29 eV. The relaxed FeI2(CO)3 is taken as the triplet in every method. The quintet of FeI2(CO)3 lies too close to its triplet to be sure of its spin.", "ωB97M-V": 21.9}]}]}